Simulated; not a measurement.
{"formula": "C2H5CuO4P", "space_group": "P2_1/c", "property": "electric field gradients and quadrupole couplings", "method": {"name": "r²SCAN+rVV10", "program": "dft", "known_error": "In our tests on 74 crystals, none a known magnet or with a U, 83 quadrupole couplings lay typically 10% from the measured ones, but small ones can be far off, and in four salts with nearly degenerate d orbitals Fe's Mössbauer splittings were mostly 1.6 to 3 times too large."}, "notes": ["The gradients are for atoms at rest. Vzz is the tensor's principal value of largest size. A coupling is the size of eQVzz/h, for the isotope's tabulated quadrupole moment Q (Stone, IAEA, INDC(NDS)-0833, 2021). A site's number counts its element's sites in the structure's order.", "The gradients are those of the magnetic state, whose order, uneven filling of the orbitals or slight distortion can give a site a gradient or an asymmetry that the structure's symmetry forbids. Where it makes a site's atoms differ, the largest is given. An NQR line leaves out the hyperfine field of that order, which would split it.", "Our tests had no ²H. Where water or a CH₃, NH₃ or NH₄ group turns, a measured coupling is an average, and can be far smaller.", "The remaining notes are on the crystal's structure and ground state.", "r²SCAN binds monovalent Cu in oxides too weakly against divalent Cu and the metal, by about 0.1 eV for each Cu atom in our test against measurement. So it makes Cu₂O unstable against CuO and Cu, though the real one is stable.", "Without a U, the gap in r²SCAN+rVV10 of a compound with moments on an open d shell can be several times too narrow.", "r²SCAN+rVV10 can choose the wrong magnetic order, or give one to a crystal that really has none."], "caution": "Some of these results are doubtful; see the notes after them.", "structure": {"cell": {"a": 9.681, "b": 7.545, "c": 7.178, "beta": 95.34}, "sites": [["Cu", "4e", 0.0453, 0.1882, 0.0658], ["H", "4e", 0.1902, 0.562, 0.6501], ["H", "4e", 0.2015, 0.072, 0.3183], ["H", "4e", 0.3537, 0.677, 0.3721], ["H", "4e", 0.4155, 0.1453, 0.6305], ["H", "4e", 0.4588, 0.521, 0.7066], ["C", "4e", 0.3343, 0.5703, 0.271], ["C", "4e", 0.4359, 0.0376, 0.7296], ["P", "4e", 0.1603, 0.5491, 0.1686], ["O", "4e", 0.0651, 0.5064, 0.3223], ["O", "4e", 0.1252, 0.7268, 0.0713], ["O", "4e", 0.1551, 0.1043, 0.5272], ["O", "4e", 0.2118, 0.0626, 0.1819]], "relaxed_in": "r²SCAN+rVV10", "starting_structure": "a measured one from the Crystallography Open Database"}, "values": {"sites": {"Cu": {"Vzz_1e21_V_per_m2": -13.9, "asymmetry": 0.42, "Vzz_axis": "at 81° to its shortest bond (to O)", "isotope": "63Cu", "quadrupole_coupling_size_MHz": 74.1, "highest_NQR_line_MHz": 38.1}, "H1": {"Vzz_1e21_V_per_m2": 3.24, "asymmetry": 0.08, "isotope": "2H", "quadrupole_coupling_size_MHz": 0.224, "highest_NQR_line_MHz": 0.172}, "H2": {"Vzz_1e21_V_per_m2": 2.83, "asymmetry": 0.12, "isotope": "2H", "quadrupole_coupling_size_MHz": 0.196, "highest_NQR_line_MHz": 0.153}, "H3": {"Vzz_1e21_V_per_m2": 2.83, "asymmetry": 0.04, "isotope": "2H", "quadrupole_coupling_size_MHz": 0.196, "highest_NQR_line_MHz": 0.149}, "H4": {"Vzz_1e21_V_per_m2": 2.84, "asymmetry": 0.03, "isotope": "2H", "quadrupole_coupling_size_MHz": 0.196, "highest_NQR_line_MHz": 0.149}, "H5": {"Vzz_1e21_V_per_m2": 2.8, "asymmetry": 0.03, "isotope": "2H", "quadrupole_coupling_size_MHz": 0.194, "highest_NQR_line_MHz": 0.147}, "C1": {"Vzz_1e21_V_per_m2": 2.59, "asymmetry": 0.55}, "C2": {"Vzz_1e21_V_per_m2": 3.97, "asymmetry": 0.16}, "P": {"Vzz_1e21_V_per_m2": -2.3, "asymmetry": 0.07}, "O1": {"Vzz_1e21_V_per_m2": 8.82, "asymmetry": 0.71, "isotope": "17O", "quadrupole_coupling_size_MHz": 5.46, "highest_NQR_line_MHz": 1.52}, "O2": {"Vzz_1e21_V_per_m2": 8.6, "asymmetry": 0.51, "isotope": "17O", "quadrupole_coupling_size_MHz": 5.32, "highest_NQR_line_MHz": 1.53}, "O3": {"Vzz_1e21_V_per_m2": 8.63, "asymmetry": 0.8, "isotope": "17O", "quadrupole_coupling_size_MHz": 5.34, "highest_NQR_line_MHz": 1.46}, "O4": {"Vzz_1e21_V_per_m2": -10.2, "asymmetry": 0.88, "isotope": "17O", "quadrupole_coupling_size_MHz": 6.34, "highest_NQR_line_MHz": 1.71}}}, "ground_state": {"method": "r²SCAN+rVV10", "program": "dft", "energy_above_hull_meV_per_atom": 179, "magnetic_order": "antiferromagnetic", "kind_of_order_is_decided_in_this_method": false}, "notes_on_the_results": {"notes": ["By Löwdin's projections, Cu's d orbitals hold 9.26 electrons, and dxy + dx²−y² − (dxz + dyz)/2 − dz² is −0.65, with z along the axis of Vzz. These counts move charge from anions to cations, so they compare only between sites with like neighbours, and to about 0.03 electron. A positive imbalance makes Vzz more positive, but uneven p orbitals, which aren't counted, often outweigh it.", "Where the asymmetry is near 1, Vzz's sign and axis say little.", "The remaining notes are on the crystal's structure and ground state.", "The magnetic order is undecided, since the lowest states are too close to rank with confidence.", "The gap depends on the order: in r²SCAN+rVV10 and on the same k-points, another state, with a net moment of 0.5 μB per formula unit, has a gap that is 0.05 eV narrower."]}, "run_times": {"this_property": ["r²SCAN+rVV10 single point with electric field gradients (52 atoms, 72 k-points, spin-polarised): 88 s on 16 vCPUs (AMD EPYC).", "r²SCAN+rVV10 single point (52 atoms, 72 k-points, spin-polarised): 2.0 min on 16 vCPUs (AMD EPYC).", "Together these used 56 vCPU-minutes."]}}